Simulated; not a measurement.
{"formula": "B2O3", "space_group": "Cmc2_1", "property": "point defect", "of": {"defect": "S on O's site", "site": ["O", "4a", 0, 0.2453, 0.9325]}, "method": {"name": "DD-RSH-CAM supercell at one k-point, with the atoms held where r²SCAN left them after a search in PBEsol, and corrected for its size, with a higher spin's energy counted from its closed shell's by a second code", "program": "VASP 6.6.1, with our DFT code for the band gap and the permittivities, our DFT code for the energy of a higher spin against its closed shell, and pydefect 0.10.1 for the correction", "known_error": "This sort of defect wasn't checked systematically, but donors' levels deeper than 0.1 eV were 0.4 eV from measured ones on average, and anion vacancies' 0.2 eV. None of those checks against measurement had a state whose energy was counted from its closed shell's by a second code, as one is here."}, "notes": ["The remaining notes are on the crystal's structure and ground state.", "The measured crystal that matches it was made under high pressure, and may be only metastable at normal pressure.", "A real form can lie above another if it is made at high pressure or temperature. DFT can also misrank two forms, as r²SCAN puts rutile above anatase, and hcp Co above bcc.", "The gap in r²SCAN is typically 20 to 30% too narrow, by our tests."], "caution": "Some of these results are doubtful; see the notes after them.", "values": {"host_band_gap_eV": 12.96, "stable_charges": [2, 1, 0, -2, -4], "transition_levels": [{"charges": "+2/+1", "above_valence_band_eV": 1.27, "below_conduction_band_eV": 11.69}, {"charges": "+1/0", "above_valence_band_eV": 3.7, "below_conduction_band_eV": 9.27}, {"charges": "0/-2", "above_valence_band_eV": 9.21, "below_conduction_band_eV": 3.75}, {"charges": "-2/-4", "above_valence_band_eV": 10.15, "below_conduction_band_eV": 2.81}]}, "structure": {"cell": {"a": 7.809, "b": 4.617, "c": 4.132}, "sites": [["B", "8b", 0.1651, 0.1591, 0], ["O", "4a", 0, 0.2453, 0.9325], ["O", "8b", 0.2091, 0.1304, 0.3505]], "relaxed_in": "r²SCAN", "starting_structure": "a measured one from the Crystallography Open Database"}, "ground_state": {"method": "r²SCAN", "program": "our DFT code", "energy_above_hull_meV_per_atom": 11, "magnetic_order": "none"}, "notes_on_the_results": {"notes": ["Charges from +2 to −4 were calculated, in a supercell of 120 atoms whose images lie 10.0 Å apart. There, at one mean-value k-point, away from Γ, VASP relaxed 25 defect structures with PBEsol, and then, with r²SCAN, the best at each charge that the defect held. A relaxation stops, often at its first step in the second functional, once it is predicted to gain under 4 meV more in the first or 8 meV in the second, and that gain is counted. One that runs out of steps may have up to 50 meV left. The size correction (after Kumagai and Oba) uses a static permittivity of 6.1 to 6.3 by axis. Of two sites it is on the one that is lowest at a charge of 0, by 0.75 eV in PBEsol. Its other charges were started only there, and on another site its levels may differ.", "VASP then ran DD-RSH-CAM on seven of the defect's structures and on the perfect cell, with the atoms held. Those are the states that were stable in r²SCAN or might become so, and the hybrid hasn't tested any other charge. The valence-band top is the perfect cell's highest level, moved by r²SCAN's step from its k-point to the true top, and the gap of 13.0 eV is DD-RSH-CAM's by our DFT code. DD-RSH-CAM's share of exact exchange falls from 100% at short range to 35% at long range, which is the inverse of the crystal's electronic permittivity, and is half way between at 0.3 Å.", "As the Fermi level rises through the gap, the defect's charge goes from +2 to +1, then 0, then −2, then −4. (+2/+1) lies 1.27 eV above the valence-band top and 11.69 eV below the conduction-band bottom. (+1/0) lies 3.70 eV above the valence-band top and 9.27 eV below the conduction-band bottom. (0/−2) lies 9.21 eV above the valence-band top and 3.75 eV below the conduction-band bottom. It takes more than one electron at once (negative U), and there the charge −1 lies 0.97 eV higher. (−2/−4) lies 10.15 eV above the valence-band top and 2.81 eV below the conduction-band bottom. It takes more than one electron at once (negative U), and there the charge −3 lies 0.15 eV higher.", "At a charge of 0, it has 2 B at 1.78 Å, where O had 2 B at 1.38 Å, and lies 0.5 Å off the site. At a charge of +1, with one unpaired electron and 76% of the atoms' spin on one S, it has 2 B at 1.87 Å, where O had 2 B at 1.38 Å, and lies 0.5 Å off the site. At a charge of −2, it has 2 B at 1.79 to 1.85 Å, where O had 2 B at 1.38 Å, and lies 0.6 Å off the site, and one O atom has moved 1.1 Å off its site. At a charge of +2, with two unpaired electrons and 63% of the atoms' spin on one S, it has 2 B at 1.97 Å, where O had 2 B at 1.38 Å, and lies 0.6 Å off the site. At a charge of −4, it has 4 B at 1.83 to 1.99 Å, where O had 2 B at 1.38 Å, and lies 0.9 Å off the site, and 2 B atoms have moved 0.8 Å towards the defect's site.", "Where a closed shell's last filled and first empty orbitals lay close in energy and were at least partly localised, our DFT code relaxed it in r²SCAN both without spin and as a triplet. For the charge of +2, where they lay 0.42 eV apart, the triplet was then relaxed in VASP too, and there it lies 0.16 eV lower than the closed shell, and so takes its place. Our DFT code then ran DD-RSH-CAM on both spins, each held at its own structure in r²SCAN. The higher spin's energy is VASP's for the closed shell plus our DFT code's difference, and its atoms' spins are our DFT code's, by Hirshfeld's partition. In DD-RSH-CAM the triplet at +2 is 0.58 eV lower than the closed shell, and takes its place. No state with opposed spins and no net moment was sought.", "At a charge of +2, DD-RSH-CAM leaves a force of 1.0 eV/Å, net of any in the perfect cell, on an atom, so that state might gain up to some tenths of an eV by relaxing.", "Each charge's spin was chosen at a k-point that splits degenerate levels, and in PBEsol unless another came close there or a triplet was run as above, so a higher one may be the true one. An electron that might trap itself beside it wasn't sought. Only the nearest neighbours are listed, so longer bonds may be left out.", "In the study in r²SCAN, the last hole at a charge of +2 is bound hardly more deeply, if at all, than one that traps itself in the perfect crystal, which gains 1.02 eV with its self-interaction avoided. So it may belong or pass to the host, and that charge may not be stable. In the study in r²SCAN, the last electron at a charge of −4 is bound hardly more deeply, if at all, than one that traps itself in the perfect crystal, which gains 2.28 eV with its self-interaction avoided. So it may belong or pass to the host, and that charge may not be stable. In our tests on nine oxides of Zn, Cd or main-group metals, DD-RSH-CAM's gap was always wider than the measured one, by 0.7 eV on average. So this gap may be too wide, and levels may lie nearer one edge or both than is given.", "The remaining notes are on the crystal's structure and ground state.", "The crystal lies 11 meV per atom above another structure of this formula, a measured one (COD 1510796) in space group P3_121."]}, "run_times": {"this_property": ["Our DFT code, r²SCAN DFPT permittivity and Born charges with their ground state (10 atoms, 120 k-points, further k-points of its own for the field's response): 10 s on 4 vCPUs (AMD EPYC).", "Our DFT code, RPA@r²SCAN dielectric matrix at one q-point with its ground state (10 atoms, 6 k-points, 669 empty bands, 150 eV screening cutoff): 10 s on 4 vCPUs (AMD EPYC).", "Our DFT code, DD-RSH-CAM single point (10 atoms, 64 k-points): 12 s on 16 vCPUs (AMD EPYC).", "Our DFT code, DD-RSH-CAM's screened stand-in single point with band energies (10 atoms, 64 k-points, bands at 4 k-points): 20 s on 16 vCPUs (AMD EPYC).", "Our DFT code, r²SCAN single point (10 atoms, 120 k-points): 6 s on 4 vCPUs (AMD EPYC).", "Our DFT code, HSE06 single point with band energies (10 atoms, 64 k-points, bands at 4 k-points): 16 s on 16 vCPUs (AMD EPYC).", "Our DFT code, r²SCAN single point with band energies (10 atoms, 7×7×7 k-mesh, bands at 4 k-points): 8 s on 4 vCPUs (AMD EPYC).", "Our DFT code, r²SCAN DFPT Γ-point phonons, permittivity and Born charges with their ground state (10 atoms, 120 k-points, further k-points of its own for the field's response): 11 s on 16 vCPUs (AMD EPYC).", "pydefect, finite-size charge corrections, 35 runs: 2 to 5 s each on 4 vCPUs, summing to 95 s.", "Our DFT code, r²SCAN relaxation of a supercell's atoms, to compare its spins, 2 runs (120 atoms, 1 k-point): 51 s (3 steps) and 2.7 min (spin-polarised, 4 steps) on 4 vCPUs (Intel Xeon).", "Our DFT code, DD-RSH-CAM single point of a supercell, to compare its spins, 2 runs (120 atoms, 1 k-point): 8.7 min and 14 min (spin-polarised) on 4 vCPUs (Intel Xeon).", "Its runs, timed or not, include those on the perfect crystal, and the semilocal search for the defect's structures."]}}